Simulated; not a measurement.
{"formula": "SrBAsO5", "space_group": "P3_121", "property": "electric field gradients and quadrupole couplings", "method": {"name": "r²SCAN", "program": "dft", "known_error": "In our tests on 74 crystals, 83 quadrupole couplings of various elements lay typically 10% from the measured ones, and within 25% four times in five, though small ones can be far off."}, "notes": ["The gradients are for atoms at rest. Vzz is the tensor's principal value of largest size. A coupling is the size of eQVzz/h, for the isotope's tabulated quadrupole moment Q (Stone, IAEA, INDC(NDS)-0833, 2021). A site's number counts its element's sites in the structure's order.", "The remaining notes are on the crystal's structure and ground state.", "The gap in r²SCAN is typically 20 to 30% too narrow, by our tests."], "caution": "Some of these results are doubtful; see the notes after them.", "values": {"sites": {"Sr": {"Vzz_1e21_V_per_m2": -8.71, "asymmetry": 0.06, "isotope": "87Sr", "quadrupole_coupling_size_MHz": 64.2, "highest_NQR_line_MHz": 10.7}, "B": {"Vzz_1e21_V_per_m2": 0.81, "asymmetry": 1.0, "isotope": "11B", "quadrupole_coupling_size_MHz": 0.791, "highest_NQR_line_MHz": 0.456}, "As": {"Vzz_1e21_V_per_m2": 12.2, "asymmetry": 0.95, "Vzz_axis": "at 87° to its shortest bond (to O)", "isotope": "75As", "quadrupole_coupling_size_MHz": 91.4, "highest_NQR_line_MHz": 52.1}, "O1": {"Vzz_1e21_V_per_m2": 10.3, "asymmetry": 0.5, "isotope": "17O", "quadrupole_coupling_size_MHz": 6.36, "highest_NQR_line_MHz": 1.83}, "O2": {"Vzz_1e21_V_per_m2": 13.5, "asymmetry": 0.12, "isotope": "17O", "quadrupole_coupling_size_MHz": 8.33, "highest_NQR_line_MHz": 2.49}, "O3": {"Vzz_1e21_V_per_m2": 12.0, "asymmetry": 0.64, "isotope": "17O", "quadrupole_coupling_size_MHz": 7.41, "highest_NQR_line_MHz": 2.08}}}, "structure": {"cell": {"a": 7.049, "c": 6.962}, "sites": [["Sr", "3a", 0.3933, 0, "1/3"], ["B", "3a", 0.8988, 0, "1/3"], ["As", "3b", 0.4105, 0, "5/6"], ["O", "3b", 0.9685, 0, "5/6"], ["O", "6c", 0.145, 0.6, 0.3284], ["O", "6c", 0.153, 0.3371, 0.0235]], "relaxed_in": "r²SCAN", "starting_structure": "a guess, made by putting other elements into another crystal's structure, and relaxing or resizing it with learned potentials"}, "ground_state": {"method": "r²SCAN", "program": "dft", "energy_above_hull_meV_per_atom": 0, "magnetic_order": "none"}, "notes_on_the_results": {"notes": ["By Löwdin's projections, As's p orbital along the axis of Vzz holds 0.65 electrons, and the two across it 0.66 each on average. These counts move charge from anions to cations, so they compare only between sites with like neighbours, and to about 0.03 electron. In our tests an imbalance of under 0.2 electron followed the gradient poorly.", "Where the asymmetry is near 1, Vzz's sign and axis say little."]}, "run_times": {"this_property": ["r²SCAN single point with electric field gradients (24 atoms, 144 k-points): 27 s on 4 vCPUs (AMD EPYC).", "r²SCAN single point (24 atoms, 144 k-points): 36 s on 4 vCPUs (AMD EPYC).", "Together these used 4.2 vCPU-minutes."]}}